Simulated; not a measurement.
{"formula": "Na2LiOCl", "space_group": "P4/mmm", "property": "effective masses", "method": {"name": "r²SCAN without spin–orbit coupling or phonons, as the bare bands' conductivity masses, averaged over each edge's carriers at 300 K", "program": "The DFT code and BoltzTraP2 26.3.1", "known_error": "We have no test on bands as narrow as its holes', whose masses depend strongly on the functional, and whose real carriers often hop as small polarons, while in our tests the electrons' masses of 12 semiconductors were 8% off HSE06's."}, "notes": ["A carrier's mass is the harmonic mean over directions.", "The distance to the next band is the least at one k-point, among the states within 0.1 eV of the edge.", "The remaining notes are on the crystal's structure and ground state.", "The gap in r²SCAN is typically 20 to 30% too narrow, by our tests."], "values": {"electron_mass_mₑ": 0.43, "electron_masses_by_direction_mₑ": {"in the ab plane": 0.39, "along c": 0.54}, "electron_density_of_states_mass_mₑ": 0.43, "effective_density_of_conduction_states_at_300_K_per_cm3": 7e+18, "conduction_bottom_at": "Γ", "distance_to_the_next_conduction_band_eV": 2.55, "hole_mass_mₑ": 6.8, "hole_masses_by_direction_mₑ": {"in the ab plane": 6.7, "along c": 7.2}, "hole_density_of_states_mass_mₑ": 18, "effective_density_of_valence_states_at_300_K_per_cm3": 1.9e+21, "valence_top_at": "R", "distance_to_the_next_valence_band_eV": 0.0}, "structure": {"cell": {"a": 4.589, "c": 3.69}, "sites": [["Na", "2e", 0, 0.5, 0.5], ["Li", "1a", 0, 0, 0], ["O", "1b", 0, 0, 0.5], ["Cl", "1c", 0.5, 0.5, 0]], "relaxed_in": "r²SCAN", "starting_structure": "a calculated one from the Alexandria database"}, "ground_state": {"method": "r²SCAN", "program": "dft", "energy_above_hull_meV_per_atom": 53, "magnetic_order": "none"}, "run_times": {"this_property": ["r²SCAN single point with band energies, 6 runs (5 atoms, 108 k-points): from 7 s (bands at 29 k-points) to 15 s (bands at 320 k-points) on 4 vCPUs (Intel Xeon), summing to 63 s.", "BoltzTraP2, band interpolation and Boltzmann transport (5 atoms, 4 bands, 476 irreducible k-points): 28 s on 4 vCPUs (AMD EPYC).", "Together these used 6.1 vCPU-minutes."]}}